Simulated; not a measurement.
{"formula": "EuBi2O4I", "space_group": "P4/mmm", "property": "surface energy and band edges", "of": {"face": "(1 0 2)", "termination": "O, with O at 0.26 Å and EuBi2I at 0.89 Å beneath it as cut"}, "method": {"name": "r²SCAN on a slab, with HSE06 for the band edges that are marked so", "program": "dft", "known_error": "Magnets with a gap are untested, and on ten faces of other crystals ionisation energies were on average 0.8 eV too low in r²SCAN and 0.4 eV off in HSE06, and up to 1.7 and 1.1 too low."}, "notes": ["The slab was started in the crystal's magnetic order, and no other was tried at the face.", "Its f electrons can settle in other orbitals than the crystal's, which isn't checked directly. In our tests that moved a metal's surface energy by about 0.1 J/m², and made an oxide's far too high.", "The band edges are the crystal's own, and leave out the face's states in the gap.", "The moments are sizes, for each element's outermost atoms, however deep those lie. Each is within a sphere whose radius is about 0.4 of its atom's shortest bond, so a change in that bond at the face changes the value by that alone.", "The cut breaks 8.1 Bi–I (3.65 Å), 4.1 Bi–O (2.24 Å) and 4.1 Eu–O (2.43 Å) bonds per nm², for the two new faces together.", "The slab's atoms weren't shaken in DFT, so any distortion that orders the orbitals at the face may have been missed. In our tests with a U on six faces whose ions have a choice of orbitals, shaking lowered two surface energies, by 12 and 23%.", "The slab is bare and stoichiometric. A learned potential (PET-OMat) chose its cut and starting positions, from which r²SCAN relaxed it, with its middle held. A reconstruction may have been missed.", "The remaining notes are on the crystal's structure and ground state.", "r²SCAN puts Eu's filled 4f levels too high, which narrows the gap of a compound of divalent Eu or closes it, and its volume can be 5% too small. It also binds trivalent Eu too weakly, by about 0.6 eV for each Eu atom beyond its usual error, in our test against measurement.", "Beside the open 4f shell of trivalent Ce, Eu or Yb, the gap in r²SCAN usually opens at the 4f levels, and was 4 to 8 times too narrow in our tests on five oxides.", "With spin–orbit coupling a gap in r²SCAN is usually too narrow, so it needn't be nearer the real one than the gap without.", "r²SCAN can choose the wrong magnetic order, or give one to a crystal that really has none."], "caution": "Some of these results are doubtful; see the notes after them.", "structure": {"cell": {"a": 3.944, "c": 9.708}, "sites": [["Eu", "1a", 0, 0, 0], ["Bi", "2h", 0.5, 0.5, 0.2568], ["O", "4i", 0, 0.5, 0.1462], ["I", "1b", 0, 0, 0.5]], "relaxed_in": "r²SCAN", "starting_structure": "a measured one from the Crystallography Open Database", "slab": {"atoms": 48, "thickness_A": 18.4, "surface_cell": {"a": 3.94, "b": 12.51, "gamma": 90.0}}}, "values": {"surface_energy_J_per_m2": 0.53, "ionisation_energy_eV": 5.82, "electron_affinity_eV": 5.27, "ionisation_energy_hse06_eV": 6.15, "electron_affinity_hse06_eV": 4.03, "filled_surface_states_above_valence_top_eV": 0.56, "tensile_surface_stress_averaged_over_directions_N_per_m": 0.6, "outer_atoms_move_out_from_slab_middle_A": {"O": -0.3}, "moment_within_spheres_of_topmost_atoms_μB": {"Eu": 6.01}, "their_moment_within_spheres_in_the_crystal_μB": {"Eu": 6.01}}, "ground_state": {"method": "r²SCAN", "program": "dft", "energy_above_hull_meV_per_atom": 0, "magnetic_order": "antiferromagnetic"}, "notes_on_the_results": {"notes": ["The surface stress isn't converged with thickness: a thinner slab gives 0.4 N/m.", "The values leave out spin–orbit coupling, which takes the crystal's gap from 0.55 to 0.38 eV, and can move both band edges.", "The remaining notes are on the crystal's structure and ground state.", "Its Eu has a moment of about 6 μB, which marks it as trivalent, or nearly so. The real trivalent ion has no moment in its ground state, since its orbital moment, which is left out here, cancels its spin. r²SCAN also puts its one empty majority-spin 4f level at or just above the Fermi level, which closes any real gap or makes it far too narrow."]}, "run_times": {"this_property": ["The learned potential PET-OMat, first guess at the structure, which DFT may not use (16 atoms): 9 s on 4 vCPUs (AMD EPYC).", "The learned potential PET-OMat, screening and relaxations of candidate slabs, 3 runs: from 40 s (at most 96 atoms, 1 face) to 4.2 min (at most 96 atoms, 13 faces) on 16 vCPUs (AMD EPYC), summing to 8.8 min.", "r²SCAN relaxation in a fixed cell, 5 runs (spin-polarised, cell with vacuum): from 72 s (64 atoms, 9 k-points, 5 steps) to 3.6 min (48 atoms, 30 k-points, 5 steps) on 16 vCPUs (AMD EPYC), summing to 10 min.", "r²SCAN single point, 9 runs (spin-polarised): from 13 s (16 atoms, 144 k-points) to 4.4 min (48 atoms, 70 k-points, cell with vacuum) on 16 vCPUs (AMD EPYC), summing to 12 min.", "r²SCAN single point with band energies, 2 runs (spin-polarised, cell with vacuum): 3.5 min (96 atoms, 16 k-points, bands at 16 k-points) and 5.9 min (48 atoms, 70 k-points, bands at 21 k-points) on 16 vCPUs (AMD EPYC).", "r²SCAN single point with band energies, 2 runs (16 atoms, bands at 1 k-point, spin-polarised): 24 s (32 k-points) and 30 s (72 k-points) on 4 vCPUs (AMD EPYC).", "HSE06 single point with band energies (16 atoms, 32 k-points, bands at 4 k-points, spin-polarised): 52 s on 16 vCPUs (AMD EPYC).", "HSE06 single point, 2 runs (spin-polarised, cell with vacuum): 5.3 min (32 atoms, 12 k-points) and 13 min (64 atoms, 9 k-points) on 16 vCPUs (AMD EPYC).", "Together these used 16 vCPU-hours.", "These runs were for 2 cuts of its faces together."]}}